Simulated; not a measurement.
{"formula": "RuAsSe", "space_group": "P2_1", "property": "point defect", "of": {"defect": "Ru vacancy", "site": ["Ru", "2a", 0.2247, 0.4985, 0.9591]}, "method": {"name": "HSE06 supercell at one k-point, with the atoms held where r²SCAN left them after a search in PBEsol, and corrected for its size", "program": "VASP 6.6.1, with our DFT code for the band gap and the permittivities, and pydefect 0.10.1 for the correction"}, "caution": "Some of these results are doubtful; see the notes after them.", "structure": {"cell": {"a": 6.12, "b": 6.09, "c": 6.201, "beta": 112.98}, "sites": [["Ru", "2a", 0.2243, 0, 0.4571], ["Ru", "2a", 0.2247, 0.4985, 0.9591], ["As", "2a", 0.1553, 0.1397, 0.0737], ["As", "2a", 0.3501, 0.6332, 0.3758], ["Se", "2a", 0.1603, 0.3748, 0.5672], ["Se", "2a", 0.3461, 0.8808, 0.8799]], "relaxed_in": "r²SCAN", "starting_structure": "a calculated one from the Open Quantum Materials Database"}, "values": {"host_band_gap_eV": 1.69, "stable_charges": null, "transition_levels": [{"charges": "0/-1", "above_valence_band_eV": 0.73, "below_conduction_band_eV": 0.96}, {"charges": "-1/-2", "above_valence_band_eV": 0.86, "below_conduction_band_eV": 0.83}]}, "ground_state": {"method": "r²SCAN", "program": "our DFT code", "energy_above_hull_meV_per_atom": 33, "magnetic_order": "none"}, "notes_on_the_results": {"notes": ["Charges from +2 to −2 were calculated, in a supercell of 72 atoms whose images lie 11.5 Å apart. There, at one mean-value k-point, away from Γ, VASP relaxed 16 defect structures with PBEsol, and then, with r²SCAN, the best at each charge that the defect held. A relaxation stops, often at its first step in the second functional, once it is predicted to gain under 4 meV more in the first or 8 meV in the second, and that gain is counted. One that runs out of steps may have up to 50 meV left. The size correction (after Kumagai and Oba) uses a static permittivity of 23 to 26 by axis. Of two sites it is on the one that is lowest at a charge of 0, by 0.08 eV in PBEsol. Its other charges were started only there, and on another site its levels may differ.", "VASP then ran HSE06 on four of the defect's structures and on the perfect cell, with the atoms held. Those are the states that were stable in r²SCAN or might become so, and the hybrid hasn't tested any other charge. The valence-band top is the perfect cell's highest level, moved by r²SCAN's step from its k-point to the true top, and the gap of 1.7 eV is HSE06's by our DFT code.", "A carrier is widely spread in the hybrid. In so small a cell its exchange with itself and the size correction then make its level too deep, so that isn't settled.", "A charge of +2 isn't counted, since its last carriers are probably the band's own, which only so small a cell holds near the defect.", "As the Fermi level rises through the gap, the defect's charge seems to go from +2 to 0, then −1, then −2. (+2/0) isn't settled, and came out 0.18 eV above the valence-band top and 1.51 eV below the conduction-band bottom. It takes more than one electron at once, and there the charge +1 lies at most 0.18 eV higher (which is what a free hole adds to the charge of 0), so the size of any negative U isn't known. (0/−1) lies 0.73 eV above the valence-band top and 0.96 eV below the conduction-band bottom. (−1/−2) lies 0.86 eV above the valence-band top and 0.83 eV below the conduction-band bottom.", "Counting from the valence-band top, the study from r²SCAN's energies, in the same gap, has (0/−1) at 0.83 eV; (−1/−2) at 0.95 eV.", "At a charge of 0, its 3 nearest As (at first 2.39 to 2.53 Å away) move by up to 0.2 Å outwards and 0.1 Å inwards, and its 3 nearest Se (at first 2.42 to 2.55 Å away) move by under 0.05 Å on average. At a charge of −1, with one unpaired electron and 42% of the atoms' spin on one As, two Ru and one Se, its 3 nearest As (at first 2.39 to 2.53 Å away) move by under 0.05 Å on average, and its 3 nearest Se (at first 2.42 to 2.55 Å away) move about 0.05 Å inwards. At a charge of −2, its 3 nearest As (at first 2.39 to 2.53 Å away) move about 0.05 Å inwards, and its 3 nearest Se (at first 2.42 to 2.55 Å away) move about 0.05 Å inwards. At a charge of +2, its 3 nearest As (at first 2.39 to 2.53 Å away) move by up to 0.3 Å outwards, and its 3 nearest Se (at first 2.42 to 2.55 Å away) move by under 0.05 Å on average.", "At a charge of +2 a carrier has a wide orbital, which in so small a cell gains up to 0.10 eV too much by exchange with itself, so it may be bound that much less.", "That near the valence-band top, and at so high a charge, (+2/0) may not lie in the gap at all, given the error of the correction for the cell's size.", "The study in r²SCAN has these doubts, which the hybrid hasn't tested. Two or more of the vacancy's holes can bond the anions around it in many ways, and the search began from few of those. In our tests on cations' vacancies a wider one lowered some states by over 1 eV, and changed the stable charges of 25 of 38, mostly by adding a positive one low in the gap. So at the charges that hold that many holes the energy may be too high, and a stable charge or a level may be missing or wrong.", "The charge −1 is stable by only 0.07 eV, which is within this method's error, so it may not be stable at all.", "The remaining notes are on the crystal's structure and ground state.", "The crystal lies 33 meV per atom above another structure of this formula, one from our own calculations in space group P2_1/c.", "At its size, the gap in r²SCAN is typically 20 to 40% too narrow, by our tests, and can be under half the real one."], "on_the_method": {"known_error": "This sort of defect wasn't checked systematically, but donors' levels deeper than 0.1 eV were 0.3 eV from measured ones on average, and anion vacancies' 0.5 eV."}}, "run_times": {"this_property": ["Our DFT code, r²SCAN single point (12 atoms, 48 k-points): 19 s on 4 vCPUs (Intel Xeon).", "Our DFT code, HSE06 single point with band energies (12 atoms, 72 k-points, bands at 6 k-points): 4.7 min on 16 vCPUs (Intel Xeon).", "Our DFT code, r²SCAN single point with band energies (12 atoms, 96 k-points, bands at 4 k-points): 29 s on 4 vCPUs (Intel Xeon).", "Our DFT code, r²SCAN DFPT Γ-point phonons, permittivity and Born charges with their ground state (12 atoms, 5×5×5 k-mesh, further k-points of its own for the field's response): 3.1 min on 16 vCPUs (Intel Xeon).", "pydefect, finite-size charge corrections, 18 runs: 2 to 4 s each on 4 vCPUs, summing to 46 s.", "Its runs, timed or not, include those on the perfect crystal, and the semilocal search for the defect's structures."]}}